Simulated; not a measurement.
{"formula": "CsEuBr3", "space_group": "Pnma", "property": "a calculation that gave no result", "of": {"calculation": "magnetocrystalline anisotropy", "settings": {"functional": "r2SCAN", "self-consistent": true}}, "method": {"name": "magnetocrystalline anisotropy, for the crystal as relaxed in r²SCAN+rVV10", "program": "dft"}, "notes": ["The remaining notes are on the crystal's structure and ground state.", "r²SCAN can make the volume of a compound of divalent Eu 5% too small.", "r²SCAN puts europium's filled 4f states too high, so the real gap may be much wider than r²SCAN's.", "r²SCAN+rVV10 can choose the wrong magnetic order, or give one to a crystal that really has none."], "caution": "The crystal's structure or ground state is in some doubt; see the notes after the results.", "structure": {"cell": {"a": 8.345, "b": 11.693, "c": 8.01}, "sites": [["Cs", "4c", 0.0612, 0.25, 0.4818], ["Eu", "4a", 0, 0, 0], ["Br", "4c", 0.4924, 0.25, 0.5681], ["Br", "8d", 0.1998, 0.5352, 0.6959]], "relaxed_in": "r²SCAN+rVV10", "starting_structure": "a measured one from the Crystallography Open Database"}, "ground_state": {"method": "r²SCAN+rVV10", "program": "dft", "energy_above_hull_meV_per_atom": 19, "magnetic_order": "ferromagnetic", "kind_of_order_is_decided_in_this_method": false}, "notes_on_the_results": {"notes": ["The anisotropy is not settled, since the spins' response to spin–orbit coupling comes out unstable. An unstable response may be the method's fault, or the calculated collinear order may be no minimum.", "The remaining notes are on the crystal's structure and ground state.", "The magnetic order is undecided, since the lowest states are too close to rank with confidence.", "The gap depends on the order: in r²SCAN+rVV10 and on the same k-points, another state, with opposed spins and no net moment, has a gap that is 0.08 eV wider."]}, "run_times": {"this_calculation": ["r²SCAN single point with force-theorem magnetic anisotropy, stopped by an error, 3 runs (20 atoms, 18 k-points, spin-polarised): 91 s to 2.2 min each on 16 vCPUs (AMD EPYC), summing to 5.6 min."]}}